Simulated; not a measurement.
{"formula": "Ta3CoAl2N", "space_group": "Fd-3m", "property": "electric field gradients and quadrupole couplings", "method": {"name": "r²SCAN", "program": "dft", "known_error": "In our tests on 74 crystals, none a known magnet or with a U, 83 quadrupole couplings lay typically 10% from the measured ones, but small ones can be far off, and in four salts with nearly degenerate d orbitals Fe's Mössbauer splittings were mostly 1.6 to 3 times too large."}, "notes": ["The gradients are for atoms at rest. Vzz is the tensor's principal value of largest size. A coupling is the size of eQVzz/h, for the isotope's tabulated quadrupole moment Q (Stone, IAEA, INDC(NDS)-0833, 2021).", "Spin–orbit coupling is left out, which can move the gradients at and beside Ta. In our tests it moved some heavy elements' by next to nothing, and Bi's in Bi₂Se₃ by over half.", "The remaining notes are on the crystal's structure and ground state.", "r²SCAN can give a metal moments that are too large, or that the real one lacks, and can choose the wrong order."], "caution": "Some of these results are doubtful; see the notes after them.", "structure": {"origin_choice": 2, "cell": {"a": 11.476}, "sites": [["Ta", "48f", 0.4353, 0.125, 0.125], ["Co", "16c", 0, 0, 0], ["Al", "32e", 0.2071, 0.2071, 0.2071], ["N", "16d", 0.5, 0.5, 0.5]], "relaxed_in": "r²SCAN", "starting_structure": "a guess, made by putting other elements into another crystal's structure, and relaxing or resizing it with learned potentials"}, "values": {"sites": {"Ta": {"Vzz_1e21_V_per_m2": -9.82, "asymmetry": 0.99, "isotope": "181Ta", "quadrupole_coupling_size_MHz": 753, "highest_NQR_line_MHz": 144}, "Co": {"Vzz_1e21_V_per_m2": -4.65, "asymmetry": 0.03, "isotope": "59Co", "quadrupole_coupling_size_MHz": 47.2, "highest_NQR_line_MHz": 10.1}, "Al": {"Vzz_1e21_V_per_m2": 0.5, "asymmetry": 0.07, "Vzz_axis": "along ⟨111⟩", "isotope": "27Al", "quadrupole_coupling_size_MHz": 1.78, "highest_NQR_line_MHz": 0.532}, "N": {"Vzz_1e21_V_per_m2": -0.32, "asymmetry": 0.21, "isotope": "14N", "quadrupole_coupling_size_MHz": 0.156, "highest_NQR_line_MHz": 0.125}}}, "ground_state": {"method": "r²SCAN", "program": "dft", "energy_above_hull_meV_per_atom": 0, "magnetic_order": "antiferromagnetic"}, "notes_on_the_results": {"notes": ["Among the atoms of Al, Vzz lies along 8 different directions.", "By Löwdin's projections, Al's p orbital along the axis of Vzz holds 0.82 electrons, and the two across it 0.89 each on average. These counts move charge from anions to cations, so they compare only between sites with like neighbours, and to about 0.03 electron. In our tests an imbalance of under 0.2 electron followed the gradient poorly.", "At Ta, Co and N, a coarser mesh of k-points may change the gradient by up to a quarter, or by 0.04 × 10²¹ V/m² where it is small.", "The gradients are those of the magnetic state, whose order, uneven filling of the orbitals or slight distortion can give a site a gradient or an asymmetry that the structure's symmetry forbids. Where it makes a site's atoms differ, the largest is given. Vzz runs from −9.82 to +9.47 at Ta. An NQR line leaves out the hyperfine field of that order, which would split it.", "Where the asymmetry is near 1, Vzz's sign and axis say little."]}, "run_times": {"this_property": ["r²SCAN single point with electric field gradients, 2 runs (56 atoms, spin-polarised): 2.1 min (72 k-points) and 4.2 min (150 k-points) on 16 vCPUs (Intel Xeon).", "r²SCAN single point (56 atoms, 108 k-points, spin-polarised): 3.0 min on 16 vCPUs (AMD EPYC).", "Together these used 2.5 vCPU-hours."]}}